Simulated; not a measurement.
{"formula": "Sr3Mg2Au3In", "space_group": "Amm2", "property": "Bader charges", "method": {"name": "r²SCAN, with Bader's analysis of the density", "program": "our DFT code", "known_error": "In our tests on over 100 crystals, our DFT code's and VASP's mean charges of an element differed by 0.01 e in the median, and by about 0.3 e at most, in perchlorates, where our DFT code's match a calculation with all the electrons."}, "notes": ["Sites are numbered by element in the order of the structure's list, and are given only where an element's atoms differ by 0.05 e or more.", "A Bader charge is not an oxidation state: in a salt it's usually smaller, and in an alloy it also counts how the atoms share the space.", "Our own script averages the atoms' charges, and gives any maximum of the density on a bond between two like atoms of a non-metal or metalloid to those atoms.", "Electrons between the atoms, as in an electride, count as an atom's unless the density has a maximum there.", "The values leave out spin–orbit coupling."], "values": {"mean_charges_e": {"Sr": 1.34, "Mg": 1.27, "Au": -2.05, "In": -0.41}, "charges_of_unlike_sites_e": {"Au1": -2.39, "Au2": -1.88}, "mean_basin_volumes_Å3": {"Sr": 20.0, "Mg": 10.7, "Au": 41.7, "In": 30.9}}, "structure": {"cell": {"a": 4.349, "b": 13.709, "c": 7.975}, "sites": [["Sr", "2a", 0, 0, 0], ["Sr", "4d", 0, 0.2019, 0.3654], ["Mg", "4e", 0.5, 0.1179, 0.6935], ["Au", "2a", 0, 0, 0.5923], ["Au", "4e", 0.5, 0.1726, 0.0681], ["In", "2b", 0.5, 0, 0.3426]], "relaxed_in": "r²SCAN", "starting_structure": "a calculated one, made by putting other elements into a structure from the Materials Project or the Crystallography Open Database and relaxing it with the learned potential PET-OMat"}, "ground_state": {"method": "r²SCAN", "program": "our DFT code", "energy_above_hull_meV_per_atom": 21, "magnetic_order": "none"}, "run_times": {"this_property": ["Our DFT code, r²SCAN single point with Bader charges (9 atoms, 384 k-points): 57 s on 4 vCPUs (AMD EPYC)."]}}